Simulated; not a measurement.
{"formula": "PbAm3I8", "space_group": "P3m1", "property": "magnetic ground state among collinear orders", "method": {"name": "r²SCAN+rVV10", "program": "dft", "known_error": "On compounds of Ce, Yb and the actinides in our tests, it told rightly whether a magnet has a net moment or is an antiferromagnet in 29 of 41, and gave moments to 30 of 43 that have no magnetic order."}, "notes": ["The moments are spins alone, and a site's is that within a sphere whose radius is about 0.4 of its atom's shortest bond.", "A label such as Am1 counts that element's sites, in the structure's order.", "The values with spin–orbit coupling rest on a further run, with no atom moved and the spins started along c. All the others leave it out.", "Nearly all the compounds of Am from which the hull is built are copies of like elements' compounds, so a missing competing phase is likelier than usual.", "A partly filled 5f shell has several states in r²SCAN, and a calculation can end in one that is up to 0.1 eV per atom above the lowest, with another gap and another ranking of the magnetic orders. In our tests against measurement, r²SCAN bound trivalent americium too weakly, by about 0.8 eV for each Am atom, and tetravalent by 0.4. So it can make americium divalent where it really isn't.", "The moments on americium are the spins alone, without the orbital moment. In trivalent americium, the usual kind, the orbital moment cancels the spin, so americium may really have no moment.", "r²SCAN puts the filled 5f levels of americium too high and the empty ones too low, so the real gap may be much wider than r²SCAN's, as it was by 1.5 to 2 eV in our tests of three dioxides.", "With spin–orbit coupling a gap in r²SCAN+rVV10 is usually too narrow, so it needn't be nearer the real one than the gap without."], "caution": "Some of these results are doubtful; see the notes after them.", "values": {"magnetic_order": "ferromagnetic", "kind_of_order_is_decided_in_this_method": false, "net_moment_μB_per_formula_unit": 21.0, "magnetisation_T": 0.48, "site_moments_μB": {"Am1": 6.7, "Am2": 6.7, "Am3": 6.7, "I1": -0.04, "I2": -0.04, "I3": -0.04, "I6": -0.04, "I7": -0.04, "I8": -0.04}, "with_spin_orbit": {"sizes_of_spin_moments_μB": {"Am": 6.53}, "net_spin_moment_μB_per_formula_unit": 20.54}, "without_it_on_the_same_k_points": {"sizes_of_spin_moments_μB": {"Am": 6.7}, "net_spin_moment_μB_per_formula_unit": 21.0}}, "structure": {"cell": {"a": 4.569, "c": 28.189}, "sites": [["Pb", "1a", 0, 0, 0], ["Am", "1a", 0, 0, 0.2498], ["Am", "1b", "1/3", "2/3", 0.5], ["Am", "1b", "1/3", "2/3", 0.7496], ["I", "1a", 0, 0, 0.4344], ["I", "1a", 0, 0, 0.684], ["I", "1b", "1/3", "2/3", 0.1841], ["I", "1b", "1/3", "2/3", 0.9334], ["I", "1c", "2/3", "1/3", 0.0665], ["I", "1c", "2/3", "1/3", 0.3154], ["I", "1c", "2/3", "1/3", 0.5656], ["I", "1c", "2/3", "1/3", 0.8152]], "relaxed_in": "r²SCAN+rVV10", "starting_structure": "a guess, made by putting other elements into another crystal's structure, with its cell estimated from like compounds, by learned potentials and a fit to DFT's volumes"}, "ground_state": {"method": "r²SCAN+rVV10", "program": "dft", "energy_above_hull_meV_per_atom": 10}, "notes_on_the_results": {"notes": ["The lowest orders that were compared lie within 1 meV per magnetic atom of each other, so in this method the crystal would order only below about 10 K, if at all, unless other pairs of spins couple more strongly.", "The magnetic order is undecided, since the lowest states are too close to rank with confidence. One of them has opposed spins and no net moment, and the values are for another.", "This is the lowest state found from 16 collinear starts. With the full k-points, and relaxed only where that promised a gain, the best other state, in which the share of pairs that are opposed is none of Am2–Am3 at 7.04 Å, none of Am1–Am2 at 7.53 Å and all of Am1–Am3 at 14.34 Å, lies within 0.1 meV per Am of it."]}}